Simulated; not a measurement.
{"formula": "Pt3Bi4Te2", "space_group": "P31m", "property": "plasma frequency and Fermi velocity", "method": {"name": "r²SCAN+rVV10", "program": "The DFT code and BoltzTraP2 26.3.1", "known_error": "In our tests on 28 metals, its plasma frequencies missed the measured ones by 13% in the median and were mostly too high, most of all in the magnets Fe and FeSn, at 1.7 and 2.6 times the measured."}, "notes": ["BoltzTraP2 interpolated the bands from 850 irreducible k-points. The sums over the Fermi surface are at 300 K, without spin–orbit coupling. The plasma frequency is Drude's, unscreened. All electrons are taken to have one mean free path λ, which isn't calculated. Correlations that make electrons heavier are left out."], "structure": {"cell": {"a": 7.07, "c": 5.463}, "sites": [["Pt", "3c", 0.3393, 0, 0], ["Bi", "1a", 0, 0, 0.2545], ["Bi", "3c", 0.6788, 0, 0.7325], ["Te", "2b", "1/3", "2/3", 0.2402]], "relaxed_in": "r²SCAN+rVV10", "starting_structure": "a calculated one, made by putting other elements into a structure from the Materials Project or the Crystallography Open Database and relaxing it with the learned potential PET-OMat"}, "values": {"plasma_frequency_eV": 4.83, "rms_fermi_velocity_1e5_m_per_s": 7.9, "resistivity_times_mean_free_path_1e-16_ohm_m2": 17.8, "lowest_plasma_frequency_eV": 4.37, "highest_plasma_frequency_eV": 5.04, "resistivity_times_mean_free_path_along_best_axis_1e-16_ohm_m2": 16.5, "resistivity_times_mean_free_path_along_worst_axis_1e-16_ohm_m2": 21.3}, "ground_state": {"method": "r²SCAN+rVV10", "program": "dft", "energy_above_hull_meV_per_atom": 27, "magnetic_order": "none"}, "notes_on_the_results": {"notes": ["The plasma frequency is 5.04 eV in the ab plane and 4.37 along c, with a root mean square of 4.83. On their own k-mesh, these sums have 0.38 states per eV and atom at the Fermi level.", "The resistivity times λ is 16.5 × 10⁻¹⁶ Ω m² in the ab plane and 21.3 along c, with a harmonic mean of 17.8."]}, "run_times": {"this_property": ["r²SCAN+rVV10 single point with band energies, 7 runs (9 atoms, 252 k-points): from 10 s (bands at 44 k-points) to 46 s (bands at 850 k-points) on 16 vCPUs (AMD EPYC), summing to 3.0 min.", "BoltzTraP2, band interpolation and Boltzmann transport, 4 runs (9 atoms, 5 bands): from 7 s (44 irreducible k-points) to 9 s (138 irreducible k-points) on 4 vCPUs (AMD EPYC), summing to 31 s.", "Together these used 50 vCPU-minutes."]}}